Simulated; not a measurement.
{"formula": "Rh2(SO4)3", "space_group": "R-3", "property": "vacancy", "of": {"defect": "S vacancy", "charge": 0}, "method": {"name": "r²SCAN supercell, relaxed in a fixed cell", "program": "dft", "known_error": "In 25 pure metals the vacancy's energy was 0.3 eV from the measured one on average and up to 1.1 eV off, and five vacancies other than O's in compounds with a gap were 0.2 to 1.1 eV too low; no alloy or metallic compound was checked, and of magnetic compounds only two oxides, whose O vacancies were 0.3 and 0.9 eV too high."}, "notes": ["It is in a supercell of 136 atoms that repeats every 11.9 Å.", "In the compound the chemical potential of S is at most its element's, and wherever it is lower, the vacancy costs less by as much.", "Only the neutral defect was calculated, though in a crystal with a gap a charged one may cost less.", "The remaining notes are on the crystal's structure and ground state.", "In our tests on compounds of Rh, Ir, Pd, Pt or Au with oxygen or a halogen, the gap in r²SCAN was typically 30 to 50% narrower than HSE06's, which may itself be too wide."], "caution": "Some of these results are doubtful; see the notes after them.", "structure": {"cell": {"a": 8.128, "c": 22.187}, "sites": [["Rh", "6c", 0, 0, 0.1432], ["Rh", "6c", 0, 0, 0.346], ["S", "18f", 0.0021, 0.2933, 0.7495], ["O", "18f", 0.0021, 0.7873, 0.1909], ["O", "18f", 0.0529, 0.2163, 0.0869], ["O", "18f", 0.0976, 0.2357, 0.3999], ["O", "18f", 0.0963, 0.5279, 0.3701]], "relaxed_in": "r²SCAN", "starting_structure": "a calculated one from the Materials Cloud three-dimensional crystals database, as copied in the data set Massive Atomic Diversity"}, "values": {"formation_energy_with_its_atom_put_in_its_element_eV": 7.19, "the_same_with_no_atom_moved_eV": 11.27, "element_as": "orthorhombic S₈ (space group Fddd)", "change_of_net_moment_muB": 0.0}, "ground_state": {"method": "r²SCAN", "program": "dft", "energy_above_hull_meV_per_atom": 0, "magnetic_order": "none"}, "notes_on_the_results": {"notes": ["Those differ slightly, which adds to the error of any difference between the runs, and can by itself fail a check.", "Relaxing moves the nearest atoms: 4 O by between 0.13 Å inwards and 0.23 Å outwards. That counts only the distance from the site, and the whole move is up to 1.41 Å. The distances that shorten by 0.4 Å or more, to under 3.6 Å, are 2 O–O from 2.43 to 1.31 Å, 1 O–Rh from 3.31 to 2.73 Å, 1 O–Rh from 3.51 to 2.79 Å, 1 O–Rh from 3.99 to 2.87 Å, 1 O–Rh from 4.36 to 2.93 Å, 1 O–O from 3.06 to 2.48 Å and 13 more, which may include new bonds.", "Some of its spins oppose each other, with up to 0.2 μB on one atom. The crystal's gap in r²SCAN is 1.98 eV, and the vacancy leaves 2.0 empty states in it, about 1.0 eV above the valence band.", "A learned potential (PET-OMat) gave DFT its first guess. It also pushed the atoms around this vacancy to look for other minima, and the lowest that it reached in that way led DFT to the form that counts. Such a search can miss a still lower one. Ten further starting structures for DFT had a new bond or two between the vacancy's anions, or one anion moved into the empty site. Those gave no clearly lower form. Also relaxed: the same site from a starting structure with bonded anions, 0.22 eV higher (its largest move is O's 1.14 Å and its shortest new contact is O–O at 1.30 Å); the same site from the undistorted crystal, 0.49 eV higher (its largest move is O's 1.04 Å and its shortest new contact is O–O at 1.30 Å); the same site from a starting structure with bonded anions, 0.58 eV higher (its largest move is O's 1.17 Å and its shortest new contact is O–O at 1.29 Å); the same site from a starting structure with bonded anions, 1.30 eV higher; the same site from a starting structure with bonded anions, 1.33 eV higher; the same site from a starting structure with bonded anions, 1.36 eV higher; the same site from a starting structure with an anion in the empty site, 1.80 eV higher; the same site from a starting structure with an anion in the empty site, 2.07 eV higher."]}, "run_times": {"this_property": ["The learned potential PET-OMat, relaxations of a supercell with a vacancy (135 atoms, 1 defect position): 2.8 min on 16 vCPUs (Intel Xeon).", "r²SCAN relaxation in a fixed cell, 27 runs (4 k-points): from 54 s (136 atoms, 7 steps) to 9.0 min (135 atoms, spin-polarised, 16 steps) on 16 vCPUs (Intel Xeon), summing to 86 min.", "r²SCAN single point, 31 runs: from 10 s (34 atoms, 108 k-points) to 8.7 min (135 atoms, 3×3×3 k-mesh, spin-polarised) on 16 vCPUs (Intel Xeon), summing to 50 min.", "r²SCAN single point (34 atoms, 16 k-points): 9 s on 4 vCPUs (Intel Xeon).", "r²SCAN single point, with its SCF unconverged, 3 runs (135 atoms, 4 k-points, spin-polarised): 15 to 22 min each on 16 vCPUs (Intel Xeon), summing to 54 min.", "r²SCAN single point, 3 runs (135 atoms, 4 k-points, spin-polarised): 8.4 to 20 min each on 32 vCPUs, summing to 47 min.", "r²SCAN single point, 4 runs (135 atoms, 4 k-points, spin-polarised): 4.0 to 17 min each on 16 vCPUs (Intel Xeon), summing to 32 min.", "Together these used 85 vCPU-hours.", "Its runs, timed or not, include those on the perfect crystal, but not any shared ones behind its element's energy."]}}